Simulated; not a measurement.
{"material": "amorphous In₃₉Ga₃₂Sn₂₉ oxide", "family": "amorphous oxide semiconductors", "design": {"base": "In", "second": "Sn", "second_percent": 29, "third": "Ga", "third_percent": 32, "fourth": null, "fourth_percent": 0}, "nominal_atomic_percent": {"Ga": 12.1, "In": 14.74, "O": 62.19, "Sn": 10.96}, "method": "One cell of this glass, which learned potentials quenched from the melt and DFT then relaxed. One cell's values scatter about the glass's. Springs kept the hot anions from pairing. So fast a quench leaves more disorder than a real glass has, and the composition may really crystallise or unmix. VASP then calculated the cells in r²SCAN+rVV10 at one k-point, without spin. A cell counts as relaxed if no force is over 0.15 eV/Å. A learned potential proposes how the ions follow a strain or a field, and directions in which it slides are pinned. That can leave one cell's modulus a fifth too high. The moduli are Voigt's averages, an upper bound. Neighbours are counted within 1.32 times the cation's usual distance to its three nearest anions, and their means are over the cations. The mean bond length averages each kind of bond's median. The formation energy is from the elements' crystals and molecules, whose runs had their own cutoff and k-meshes, with no correction. The electrons' responses are plain r²SCAN's. ε∞ is from our DFT code, by perturbation theory on a 3×3×3 mesh, with the cells as VASP had relaxed them. The ions' part of κ is VASP's, with Born charges from a finite field at one k-point. The spectrum is VASP's, of independent electrons on a 3×3×3 mesh, with the empty bands raised by HSE06's shift. Tauc's line is fitted where α is 30,000 to 200,000 per cm, and no gap is given where it ends well below the cells' lowest transitions. The index is at 633 nm, from our DFT code's ε∞, with that spectrum's dispersion.", "check_against_measurements": {"summary": "Against measurements on dense films and bulk glasses of oxides and oxynitrides, this method's mean error, and its root-mean-square error in a change, were: density 1% low and 5% (45 cases); Young's modulus 18% low and 21% (29 cases); index 1% high and 3% (34 cases); dielectric constant κ 3% low and 37% (76 cases); Tauc gap 13% low and 23% (31 cases, and 1 with no value). Over amorphous materials of all sorts, they were 1% high and 2% for 50 bond lengths, and 1% high and 13% for 53 coordination numbers. No formation energy or thermal conductivity was compared. Those cases had ε∞ from VASP's finite field at one k-point, so the index and κ with our DFT code's ε∞ haven't been compared with measurements.", "properties": {"density": {"bar": "met", "least_change_taken_as_resolved": "12%"}, "Young's modulus": {"bar": "missed, with an error in a change of 21% (23% among films), against a bar of 11% and 64% for predicting no change", "least_change_taken_as_resolved": "26%"}, "refractive index": {"bar": "missed, with an error in a change of 4.1% among films, against a bar of 3.5% and 19% for predicting no change", "least_change_taken_as_resolved": "7%"}, "dielectric constant κ": {"bar": "missed, with an error in a change of 37% (45% among films), against a bar of 15% and 90% for predicting no change", "least_change_taken_as_resolved": "57%"}, "mean bond length": {"bar": "missed, with an error in a change of 2.7% among films, against a bar of 2% and 22% for predicting no change", "least_change_taken_as_resolved": "4%"}, "mean coordination number": {"bar": "missed, with an error in a change of 13% (15% among films), against a bar of 10% and 69% for predicting no change", "least_change_taken_as_resolved": "17%"}}}, "atoms_in_the_cell": {"Ga": 12, "In": 16, "O": 64, "Sn": 11}, "density_g_per_cm3": 6.529, "youngs_modulus_gpa": 128.788, "mean_coordination": 5.538, "mean_bond_length_angstrom": 2.064, "formation_energy_ev_per_atom": -1.865, "static_dielectric_constant": 16.175, "refractive_index": 2.117, "bulk_modulus_gpa": 118.063, "shear_modulus_gpa": 48.85, "electronic_dielectric_constant": 4.269, "hse06_gap_between_levels_at_gamma_ev": 2.409, "failures": [], "structure_from_the_learned_potential": {"cubic_cell_side_angstrom": 10.846, "positions_angstrom": {"Ga": [[10.026, 5.959, 10.638], [7.147, 7.968, 0.359], [8.428, 3.52, 0.987], [0.925, 10.276, 7.179], [0.895, 3.243, 10.638], [1.916, 9.667, 4.649], [8.245, 3.914, 5.585], [8.312, 10.728, 0.568], [9.478, 8.02, 7.942], [4.988, 6.612, 1.493], [2.59, 4.287, 5.564], [10.693, 7.761, 5.211]], "In": [[2.572, 7.229, 7.172], [0.63, 9.851, 10.165], [10.607, 1.908, 5.604], [5.532, 6.027, 5.735], [4.005, 4.866, 9.096], [9.371, 1.906, 9.009], [0.024, 4.351, 2.899], [2.06, 6.831, 10.67], [4.796, 9.714, 2.722], [5.3, 2.622, 6.534], [0.123, 5.006, 7.67], [7.645, 5.058, 8.669], [2.741, 1.546, 4.091], [10.614, 8.048, 1.957], [4.551, 10.2, 6.459], [7.674, 8.466, 4.788]], "O": [[9.243, 4.832, 4.318], [4.297, 0.954, 9.766], [4.188, 7.724, 2.836], [2.601, 8.875, 10.138], [9.128, 7.707, 6.185], [9.86, 0.775, 7.257], [1.354, 1.611, 0.634], [0.268, 9.619, 5.552], [4.012, 5.989, 0.032], [6.295, 0.668, 5.892], [10.199, 3.001, 1.333], [9.45, 7.676, 3.639], [0.404, 2.374, 3.658], [6.4, 4.05, 5.533], [7.985, 2.219, 10.67], [9.729, 0.288, 10.272], [7.947, 9.2, 8.076], [1.492, 7.946, 4.13], [0.23, 3.078, 8.913], [4.543, 5.234, 2.773], [5.214, 2.847, 0.605], [9.64, 6.319, 8.725], [5.369, 8.495, 0.671], [8.55, 8.911, 0.9], [6.552, 0.007, 10.784], [2.732, 3.098, 9.844], [3.713, 10.397, 4.452], [2.629, 9.229, 6.615], [3.307, 2.625, 2.353], [4.555, 6.613, 7.797], [8.984, 3.954, 7.295], [8.82, 0.707, 2.282], [6.992, 7.051, 9.634], [5.845, 1.628, 3.25], [0.266, 9.97, 1.374], [8.606, 4.76, 10.475], [5.096, 9.465, 8.492], [4.008, 1.217, 7.237], [3.78, 10.728, 1.24], [7.363, 1.469, 8.25], [7.315, 3.998, 2.393], [6.86, 6.541, 1.503], [3.465, 6.037, 5.389], [5.87, 3.664, 8.773], [0.758, 6.526, 6.323], [0.763, 5.005, 0.093], [6.722, 9.782, 3.331], [3.872, 3.082, 4.86], [6.794, 6.669, 4.229], [1.041, 3.535, 6.416], [5.859, 8.515, 6.065], [8.549, 10.343, 5.134], [1.621, 1.046, 6.107], [0.146, 8.975, 8.297], [2.007, 5.907, 8.701], [3.443, 3.816, 7.302], [9.7, 5.805, 1.784], [1.596, 6.808, 1.86], [1.507, 0.433, 8.686], [0.003, 7.639, 10.741], [7.079, 6.261, 7.114], [1.707, 4.843, 3.942], [1.468, 0.114, 3.358], [8.565, 2.15, 5.036]], "Sn": [[8.088, 5.891, 2.986], [4.397, 9.816, 10.334], [6.232, 7.895, 8.001], [6.168, 1.838, 9.905], [5.237, 3.385, 2.617], [0.053, 0.984, 2.133], [2.288, 2.122, 7.889], [2.741, 6.489, 3.445], [7.482, 0.752, 3.914], [3.401, 1.787, 0.556], [7.963, 0.06, 6.964]]}}, "structure_relaxed_by_dft": {"cubic_cell_side_angstrom": 10.836, "positions_angstrom": {"Ga": [[10.015, 5.943, 10.637], [7.15, 7.971, 0.356], [8.412, 3.494, 1.006], [0.907, 10.285, 7.162], [0.887, 3.235, 10.64], [1.923, 9.649, 4.647], [8.239, 3.918, 5.574], [8.311, 10.732, 0.56], [9.467, 8.004, 7.939], [4.993, 6.618, 1.498], [2.59, 4.299, 5.555], [10.672, 7.748, 5.207]], "In": [[2.552, 7.248, 7.201], [0.626, 9.846, 10.144], [10.593, 1.939, 5.602], [5.514, 6.015, 5.708], [3.998, 4.861, 9.089], [9.352, 1.929, 8.983], [0.042, 4.347, 2.882], [2.058, 6.824, 10.658], [4.791, 9.737, 2.724], [5.316, 2.623, 6.548], [0.124, 5.002, 7.671], [7.629, 5.046, 8.671], [2.732, 1.556, 4.108], [10.604, 8.059, 1.954], [4.551, 10.195, 6.455], [7.657, 8.462, 4.772]], "O": [[9.257, 4.839, 4.317], [4.282, 0.954, 9.749], [4.203, 7.737, 2.863], [2.602, 8.859, 10.107], [9.094, 7.692, 6.181], [9.85, 0.777, 7.243], [1.364, 1.596, 0.636], [0.255, 9.613, 5.536], [4.014, 5.981, 0.033], [6.3, 0.67, 5.887], [10.201, 2.981, 1.321], [9.434, 7.665, 3.629], [0.421, 2.383, 3.656], [6.39, 4.042, 5.498], [7.973, 2.184, 10.677], [9.71, 0.276, 10.21], [7.93, 9.181, 8.082], [1.483, 7.926, 4.13], [0.24, 3.079, 8.902], [4.537, 5.234, 2.781], [5.22, 2.839, 0.621], [9.622, 6.3, 8.723], [5.36, 8.479, 0.665], [8.556, 8.911, 0.915], [6.533, 10.824, 10.768], [2.735, 3.101, 9.842], [3.72, 10.408, 4.455], [2.622, 9.234, 6.605], [3.299, 2.618, 2.361], [4.533, 6.616, 7.813], [8.971, 3.919, 7.3], [8.82, 0.722, 2.28], [7.0, 7.037, 9.62], [5.84, 1.606, 3.24], [0.264, 9.973, 1.361], [8.606, 4.714, 10.459], [5.09, 9.455, 8.479], [4.005, 1.221, 7.225], [3.768, 10.72, 1.231], [7.344, 1.462, 8.24], [7.304, 3.991, 2.415], [6.872, 6.532, 1.498], [3.451, 6.057, 5.395], [5.856, 3.642, 8.753], [0.749, 6.526, 6.337], [0.773, 5.0, 0.129], [6.725, 9.774, 3.314], [3.899, 3.094, 4.851], [6.782, 6.66, 4.22], [1.023, 3.554, 6.391], [5.849, 8.501, 6.056], [8.551, 10.332, 5.129], [1.616, 1.064, 6.106], [0.158, 8.955, 8.278], [1.994, 5.889, 8.703], [3.434, 3.818, 7.295], [9.692, 5.789, 1.779], [1.615, 6.843, 1.853], [1.506, 0.437, 8.685], [10.836, 7.638, 10.726], [7.051, 6.226, 7.101], [1.729, 4.837, 3.91], [1.471, 0.11, 3.358], [8.568, 2.161, 4.996]], "Sn": [[8.088, 5.888, 2.989], [4.392, 9.804, 10.319], [6.212, 7.871, 7.992], [6.157, 1.825, 9.897], [5.222, 3.376, 2.647], [0.065, 0.983, 2.142], [2.301, 2.12, 7.898], [2.75, 6.495, 3.439], [7.485, 0.746, 3.909], [3.404, 1.793, 0.557], [7.959, 0.041, 6.966]]}}, "run_times": ["r²SCAN response to a field in our DFT code, 4 runs (98 to 103 atoms): 26 to 33 s each on one H100."]}